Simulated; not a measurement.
{"formula": "Y2Pt5B", "space_group": "Cm", "property": "relaxed structure and formation energy", "method": {"name": "r²SCAN", "program": "our DFT code", "known_error": "On alloys and other crystals with few anions or none in our tests, it missed measured formation enthalpies by 0.05 eV per atom and volumes by 1.5% on average. Its competing phases and elements may have used any of our builds. Put on one zero, their energies agreed within 0.13 meV per atom in nine of ten, but about one magnetic run in fifty ended in another state."}, "notes": ["The values with spin–orbit coupling rest on a further run, with no atom moved. All the others leave it out. In our tests on six compounds, our DFT code and VASP differed by 0.01 eV per atom on average in the coupling's effect on the formation energy.", "The hull is built from a list of measured and predicted phases of these elements, in the same method. Most of those were relaxed by a learned potential and then loosely by DFT, which in a few left the potential's cell as it was.", "In our tests the cohesive energies of 22 transition metals missed by 0.4 eV per atom on average, and a compound carries its elements' errors in proportion.", "The states at the Fermi level are averaged over about 0.1 eV.", "A label such as Y1 counts that element's sites, in the structure's order.", "The formation energy is relative to hcp Y (ferromagnetic in r²SCAN, unlike the real metal; the moments lower that metal by about 40 meV per Y atom), fcc Pt and α-rhombohedral B.", "Our list of phases has no other structure of this formula, so none was compared."], "structure": {"cell": {"a": 10.088, "b": 5.734, "c": 5.752, "beta": 119.43}, "sites": [["Y", "2a", 0, 0, 0], ["Y", "2a", 0.4994, 0, 0.4663], ["Pt", "2a", 0.0281, 0, 0.5284], ["Pt", "4b", 0.2454, 0.2439, 0.9698], ["Pt", "4b", 0.2569, 0.2467, 0.4926], ["B", "2a", 0.7901, 0, 0.2557]], "relaxed_in": "r²SCAN", "before_relaxation": {"source": "a calculated one from the Alexandria database", "space_group": "Cm", "cell": {"a": 10.219, "b": 5.777, "c": 5.788, "beta": 119.73}, "sites": [["Y", "2a", 0, 0, 0], ["Y", "2a", 0.4993, 0, 0.4684], ["Pt", "2a", 0.0278, 0, 0.5281], ["Pt", "4b", 0.2457, 0.2442, 0.9717], ["Pt", "4b", 0.256, 0.2466, 0.4928], ["B", "2a", 0.7898, 0, 0.2583]]}}, "values": {"formation_energy_eV_per_atom": -1.029, "energy_above_hull_meV_per_atom": 65, "cohesive_energy_eV_per_atom": 6.38, "band_gap_eV": 0.0, "states_at_fermi_level_per_eV_per_atom": 0.21, "unenhanced_sommerfeld_coefficient_mJ_per_K2_per_mol_of_atoms": 0.5, "density_g_per_cm3": 13.34, "volume_Å3_per_atom": 18.11, "magnetic_order": "none", "formation_energy_with_spin_orbit_eV_per_atom": -0.988, "band_gap_with_spin_orbit_eV": 0.0, "states_at_fermi_level_with_spin_orbit_per_eV_per_atom": 0.23, "dimensions_of_bonding": 3, "is_polar": true, "nearest_neighbours_Å": {"Pt–B": 2.08, "Y–Pt": 2.86}, "neighbours": {"Y1": "10 Pt at 2.86 to 3.10 Å and 1 B at 3.12 Å [3 more B at 3.73 to 3.84 Å]", "Y2": "10 Pt at 2.89 to 3.11 Å", "Pt1": "1 B at 2.13 Å, 6 Pt (2 at 2.78, 2 at 2.80 and 2 at 3.01 Å) and 4 Y (1 at 2.86, 2 at 2.89 and 1 at 2.91 Å)", "Pt2": "1 B at 2.08 Å, 5 Pt at 2.78 to 2.95 Å and 4 Y at 2.89 to 3.11 Å", "Pt3": "1 B at 2.13 Å, 6 Pt at 2.80 to 3.01 Å and 4 Y at 2.89 to 3.10 Å", "B": "5 Pt (2 at 2.08 and 3 at 2.13 Å) [BPt₅ square pyramid]"}, "shortest_distances_of_other_pairs_Å": {"Y–Y": 3.93}, "lowest_mixture_of_other_formulas": [{"formula": "Y2Pt6B", "space_group": "R-3m", "share_of_atoms": 0.562, "formation_energy_eV_per_atom": -1.05, "structure_is_from": "Alexandria"}, {"formula": "YPt2B", "space_group": "P6_222", "share_of_atoms": 0.25, "formation_energy_eV_per_atom": -1.099, "structure_is_from": "the Materials Project"}, {"formula": "YPt2", "space_group": "Cmcm", "share_of_atoms": 0.188, "formation_energy_eV_per_atom": -1.216, "structure_is_from": "our own calculations"}], "energy_above_that_mixture_meV_per_atom": 65}, "notes_on_the_results": {"notes": ["DFT reaches this structure both by itself and after a learned potential has taken the relaxation's first steps. No distortion of lower symmetry was looked for, except any that an order of spins or orbitals brings, so the crystal may be unstable against one.", "The YPt₂ in the mixture lies 45 meV per atom below a measured form, which is in space group Fd-3m (COD 2310882).", "No lower state came from starting with parallel spins."]}, "run_times": {"relaxation_and_ground_state": ["The learned potential PET-MAD, first guess at the structure, which DFT may not use (8 atoms): 13 s on 4 vCPUs (Intel Xeon).", "Our DFT code, r²SCAN single point, 5 runs (8 atoms): from 14 s (4×4×4 k-mesh, spin-polarised) to 29 s (6×6×6 k-mesh, spin-polarised, light settings) on 4 vCPUs (AMD EPYC), summing to 93 s.", "Our DFT code, r²SCAN single point (8 atoms, 675 k-points): 17 s on 16 vCPUs (AMD EPYC).", "Our DFT code, r²SCAN relaxation, 3 runs (8 atoms): from 11 s (120 k-points, 5 steps) to 26 s (675 k-points, 4 steps) on 16 vCPUs (AMD EPYC), summing to 53 s.", "Our DFT code, r²SCAN single point with band energies (8 atoms, 336 k-points, bands at 398 k-points): 21 s on 16 vCPUs (AMD EPYC).", "Our DFT code, r²SCAN single point with density of states (8 atoms, 5×5×5 k-mesh, 10×10×10 k-mesh for the density of states): 15 s on 16 vCPUs (AMD EPYC).", "Our DFT code, r²SCAN+SOC single point with density of states (8 atoms, 5×5×5 k-mesh, 10×10×10 k-mesh for the density of states): 45 s on 16 vCPUs (AMD EPYC).", "Together these used 47 vCPU-minutes."]}}